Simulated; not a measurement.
{"formula": "MnFeB3", "space_group": "Cmcm", "property": "plasma frequency and Fermi velocity", "method": {"name": "r²SCAN", "program": "The DFT code and BoltzTraP2 26.3.1", "known_error": "In our tests on 28 metals, its plasma frequencies missed the measured ones by 13% in the median and were mostly too high, most of all in the magnets Fe and FeSn, at 1.7 and 2.6 times the measured."}, "notes": ["BoltzTraP2 interpolated the bands from 980 irreducible k-points. The sums over the Fermi surface are at 300 K, without spin–orbit coupling, averaged over magnetic domains. The plasma frequency is Drude's, unscreened. All electrons are taken to have one mean free path λ, which isn't calculated. Correlations that make electrons heavier are left out.", "These are the figures of the magnetic order that is given, and can change much with that order.", "The remaining notes are on the crystal's structure and ground state.", "r²SCAN puts the magnetic metals Cr, Fe and Co too low in energy beside many of their compounds, so one that has been made can seem unstable, most of all where that element is among its competing phases.", "r²SCAN can give a metal moments that are too large, or that the real one lacks, and can choose the wrong order."], "caution": "The crystal's structure or ground state is in some doubt; see the notes after the results.", "structure": {"cell": {"a": 2.939, "b": 18.027, "c": 2.974}, "sites": [["Mn", "4c", 0, 0.0722, 0.25], ["Fe", "4c", 0, 0.7959, 0.25], ["B", "4c", 0, 0.3796, 0.25], ["B", "4c", 0, 0.4756, 0.25], ["B", "4c", 0, 0.6739, 0.25]], "relaxed_in": "r²SCAN", "starting_structure": "a calculated one from the Alexandria database"}, "values": {"plasma_frequency_eV": 2.63, "rms_fermi_velocity_1e5_m_per_s": 2.91, "resistivity_times_mean_free_path_1e-16_ohm_m2": 21.8, "lowest_plasma_frequency_eV": 1.95, "highest_plasma_frequency_eV": 3.12, "resistivity_times_mean_free_path_along_best_axis_1e-16_ohm_m2": 16.2, "resistivity_times_mean_free_path_along_worst_axis_1e-16_ohm_m2": 36.1}, "ground_state": {"method": "r²SCAN", "program": "dft", "energy_above_hull_meV_per_atom": 31, "magnetic_order": "antiferromagnetic"}, "notes_on_the_results": {"notes": ["The plasma frequency is 3.12 eV along a, 2.70 along c and 1.95 along b, with a root mean square of 2.63. On their own k-mesh, these sums have 0.25 states per eV and atom at the Fermi level.", "The resistivity times λ is 16.2 × 10⁻¹⁶ Ω m² along a, 20.6 along c and 36.1 along b, with a harmonic mean of 21.8.", "The remaining notes are on the crystal's structure and ground state.", "In its magnetic order, a distortion shifts atoms by up to 0.03 Å, which is averaged out in the structure that is given."]}, "run_times": {"this_property": ["r²SCAN single point with band energies, 6 runs (20 atoms, 616 k-points, spin-polarised): from 36 s (bands at 131 k-points) to 45 s (bands at 490 k-points) on 16 vCPUs (AMD EPYC), summing to 4.1 min.", "BoltzTraP2, band interpolation and Boltzmann transport, 3 runs (20 atoms): from 3 s (12 bands, 131 irreducible k-points) to 6 s (14 bands, 980 irreducible k-points) on 4 vCPUs (Intel Xeon), summing to 13 s.", "Together these used 66 vCPU-minutes."]}}